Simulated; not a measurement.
{"formula": "K3(CO3)2", "space_group": "Pnnm", "property": "plasma frequency and Fermi velocity", "method": {"name": "r²SCAN", "program": "The DFT code and BoltzTraP2 26.3.1", "known_error": "In our tests on 28 metals, its plasma frequencies missed the measured ones by 13% in the median and were mostly too high, most of all in the magnets Fe and FeSn, at 1.7 and 2.6 times the measured."}, "notes": ["BoltzTraP2 interpolated the bands from 264 irreducible k-points. The sums over the Fermi surface are at 300 K, without spin–orbit coupling. The plasma frequency is Drude's, unscreened. All electrons are taken to have one mean free path λ, which isn't calculated. Correlations that make electrons heavier are left out.", "These are the figures of the magnetic order that is given, and can change much with that order.", "The remaining notes are on the crystal's structure and ground state.", "r²SCAN can give a metal moments that are too large, or that the real one lacks, and can choose the wrong order."], "caution": "The crystal's structure or ground state is in some doubt; see the notes after the results.", "structure": {"cell": {"a": 5.26, "b": 7.079, "c": 10.012}, "sites": [["K", "2a", 0, 0, 0], ["K", "4f", 0, 0.5, 0.187], ["C", "4g", 0.4787, 0.2632, 0], ["O", "4g", 0.2864, 0.6914, 0], ["O", "8h", 0.1392, 0.7379, 0.3894]], "relaxed_in": "r²SCAN", "starting_structure": "a calculated one from the Alexandria database"}, "values": {"plasma_frequency_eV": 0.52, "rms_fermi_velocity_1e5_m_per_s": 0.43, "resistivity_times_mean_free_path_1e-16_ohm_m2": 85.3, "lowest_plasma_frequency_eV": 0.27, "highest_plasma_frequency_eV": 0.73, "resistivity_times_mean_free_path_along_best_axis_1e-16_ohm_m2": 41.7, "resistivity_times_mean_free_path_along_worst_axis_1e-16_ohm_m2": 262, "spin_polarisation_of_current_percent": -100}, "ground_state": {"method": "r²SCAN", "program": "dft", "energy_above_hull_meV_per_atom": 47, "magnetic_order": "ferromagnetic", "kind_of_order_is_decided_in_this_method": false}, "notes_on_the_results": {"notes": ["The plasma frequency is 0.73 eV along a, 0.43 along c and 0.27 along b, with a root mean square of 0.52.", "The resistivity times λ is 41.7 × 10⁻¹⁶ Ω m² along a, 135 along c and 262 along b, with a harmonic mean of 85.3.", "The mean plasma frequency is 0.00 eV for the majority spin and 0.52 eV for the minority spin, which add in squares. In these sums the two spins have 0.00 and 0.94 states per eV and atom. With one relaxation time, the current's spin polarisation is 100%, in favour of the minority spin.", "The remaining notes are on the crystal's structure and ground state.", "The magnetic order is undecided, since a rougher run with opposed spins, which are slight within the atomic spheres, ended near or below parallel spins and wasn't followed up.", "The ground state's Fermi level lies about 0.1 eV above a gap of about 0.6 eV, with 2 electrons between them for every 22 atoms, and less than 0.1 eV below a gap of about 4.6 eV, with 2 holes between them for every 22 atoms. The crystal's carriers and moments are those of holes in its anions' p bands. A functional without exact exchange spreads such holes too far, and so can a hybrid on the same symmetric structure. A real crystal would probably trap them, on single anions or in bonds between two, and not be a magnetic metal."]}, "run_times": {"this_property": ["r²SCAN single point with band energies, 5 runs (22 atoms, 240 k-points, spin-polarised): from 57 s (bands at 108 k-points) to 1.8 min (bands at 48 k-points) on 16 vCPUs (Intel Xeon), summing to 6.5 min.", "BoltzTraP2, band interpolation and Boltzmann transport, 3 runs (22 atoms, 4 bands): from 2 s (48 irreducible k-points) to 2 s (264 irreducible k-points) on 4 vCPUs (AMD EPYC), summing to 6 s.", "Together these used 1.7 vCPU-hours."]}}